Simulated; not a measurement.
{"formula": "La2ScVO6", "space_group": "P2_1/c", "property": "orbital make-up of the electronic states", "method": {"name": "r²SCAN+U (U = 1 eV on V), with Löwdin's projections of the states", "program": "our DFT code", "known_error": "In our tests on eleven compounds of Cr to Ni, VASP's U, which acts on other orbitals than our DFT code's, gave the d states 1 to 9 points more of the valence edge, in one made the lowest empty state another band's, and moved the d states' centre up by up to 0.4 eV and the anion's p down by up to 0.6 in the five where those were compared, while another choice of orbitals often changes a share by 10 to 60% of itself."}, "notes": ["Our DFT code projects the states on free atoms' orbitals, made orthogonal by Löwdin's method, and our own script averages over energy, so counts and shares are approximate.", "A shell's centre is the mean energy of the middle 80% of its filled states, over all its element's atoms, and its marks are the means around their 10% and 90% points. Its count includes its share of the bonds, so a formally empty shell has one too.", "What a shell has below the lowest energy that is counted, as in the 2s bands of N, O and F, is left out, so its count can be short.", "Energies are from the valence-band top, and states are counted down to −12 eV. A shell may have gaps between its marks, so its centre is a mean and needn't be a level. Weight in a distant band can pull a mark far out, and the centre too.", "The U lowers the filled states of the shell that it acts on and raises the empty ones, so these figures depend on its size.", "The shares of the highest filled and the lowest empty state are means over any states that are degenerate with them. Those within 0.3 eV can differ, since a flatter band nearby can outweigh that state.", "The rest of the states lies in shells that aren't named, such as most elements' outer s, or in no orbital, as between the atoms. Most metals' empty p shells aren't projected on, so their neighbours' counts and shares take in part of that weight.", "The d shells of La and Sc are wide enough to take in part of the neighbours' states, so their weight in the filled states can be too high.", "The f shell of La is empty in the free atom, so its count is mixed in from other states, and its weight in the filled states depends much on the projection.", "The remaining notes are on the crystal's structure and ground state.", "In our tests on oxides, the gap in r²SCAN with a U missed measured ones by 0.5 eV on average, and was about as often too wide as too narrow.", "r²SCAN+U can choose the wrong magnetic order, or give one to a crystal that really has none."], "caution": "The crystal's structure or ground state is in some doubt; see the notes after the results.", "structure": {"cell": {"a": 5.589, "b": 5.654, "c": 9.8, "beta": 124.58}, "sites": [["La", "4e", 0.2582, 0.0412, 0.7506], ["Sc", "2a", 0, 0, 0], ["V", "2d", 0.5, 0, 0.5], ["O", "4e", 0.1644, 0.0233, 0.2508], ["O", "4e", 0.2592, 0.7026, 0.0451], ["O", "4e", 0.3437, 0.2131, 0.0451]], "relaxed_in": "r²SCAN+U (U = 1 eV on V)", "starting_structure": "a calculated one from the Alexandria database"}, "values": {"filled_shells": {"La 5d": {"electrons_per_atom": 1.1, "centre_eV": -4.25, "lower_mark_eV": -5.4, "upper_mark_eV": -2.8}, "La 4f": {"electrons_per_atom": 0.2, "centre_eV": -3.31, "lower_mark_eV": -4.8, "upper_mark_eV": -1.9}, "Sc 3d": {"electrons_per_atom": 1.2, "centre_eV": -4.27, "lower_mark_eV": -5.4, "upper_mark_eV": -2.7}, "V 3d": {"electrons_per_atom": 3.1, "centre_eV": -2.27, "lower_mark_eV": -5.1, "upper_mark_eV": 0.0}, "O 2p": {"electrons_per_atom": 4.9, "centre_eV": -3.74, "lower_mark_eV": -5.2, "upper_mark_eV": -2.4}}, "shares_within_0.3_eV_of_the_valence_band_top_percent": {"V 3d": 73, "O 2p": 20, "La 5d": 2, "Sc 3d": 2, "La 4f": 1, "the rest": 1}, "shares_within_0.3_eV_of_the_conduction_band_bottom_percent": {"V 3d": 80, "O 2p": 8, "Sc 3d": 6, "La 5d": 3, "La 4f": 2, "the rest": 1}, "shares_of_the_highest_filled_state_percent": {"V 3d": 75, "O 2p": 20, "La 5d": 2, "La 4f": 1, "the rest": 2}, "shares_of_the_lowest_empty_state_percent": {"V 3d": 79, "Sc 3d": 10, "O 2p": 4, "La 5d": 4, "La 4f": 2, "the rest": 1}}, "ground_state": {"method": "r²SCAN+U", "program": "our DFT code", "energy_above_hull_meV_per_atom": 5, "magnetic_order": "antiferromagnetic"}, "notes_on_the_results": {"notes": ["The remaining notes are on the crystal's structure and ground state.", "The electrons with a U may settle in several states, and this is the lowest that a search found in this cell."]}, "run_times": {"this_property": ["Our DFT code, r²SCAN+U single point with density of states (20 atoms, 75 k-points, 700-point k-mesh for the density of states, spin-polarised): 9.6 min on 16 vCPUs (AMD EPYC)."]}}